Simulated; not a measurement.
{"formula": "Cu2Mg7O9", "space_group": "P-1", "property": "surface energy and band edges", "of": {"face": "(1 -2 1)", "termination": "2 O, with Cu2Mg7O5 at 0.16 Å beneath it as cut"}, "method": {"name": "r²SCAN on a slab, with HSE06 for the band edges that are marked so", "program": "dft", "known_error": "Magnets with a gap are untested, and on ten faces of other crystals ionisation energies were on average 0.8 eV too low in r²SCAN and 0.4 eV off in HSE06, and up to 1.7 and 1.1 too low."}, "notes": ["The slab was started in the crystal's magnetic order, and no other was tried at the face.", "The moments are sizes, for each element's outermost atoms, however deep those lie. Each is within a sphere whose radius is about 0.4 of its atom's shortest bond, so a change in that bond at the face changes the value by that alone.", "The cut breaks 18.3 Mg–O (2.05 to 2.24 Å) and 5.2 Cu–O (2.36 Å) bonds per nm², for the two new faces together.", "The slab's atoms weren't shaken in DFT, so any distortion that orders the orbitals at the face may have been missed. In our tests with a U on six faces whose ions have a choice of orbitals, shaking lowered two surface energies, by 12 and 23%.", "The slab is bare and stoichiometric. A learned potential (PET-OMat) chose its cut and starting positions, from which r²SCAN relaxed it, with its middle held. A reconstruction may have been missed.", "The remaining notes are on the crystal's structure and ground state.", "r²SCAN can choose the wrong magnetic order, or give one to a crystal that really has none."], "caution": "The crystal's structure or ground state is in some doubt; see the notes after the results.", "structure": {"cell": {"a": 3.015, "b": 7.309, "c": 7.769, "alpha": 90.78, "beta": 98.83, "gamma": 93.35}, "sites": [["Cu", "2i", 0.1089, 0.6661, 0.2222], ["Mg", "1a", 0, 0, 0], ["Mg", "2i", 0.2341, 0.3334, 0.4474], ["Mg", "2i", 0.337, 0.0022, 0.6701], ["Mg", "2i", 0.4321, 0.6674, 0.8875], ["O", "1c", 0, 0.5, 0], ["O", "2i", 0.122, 0.1654, 0.2243], ["O", "2i", 0.2166, 0.8338, 0.442], ["O", "2i", 0.2824, 0.5081, 0.6632], ["O", "2i", 0.4987, 0.838, 0.1052]], "relaxed_in": "r²SCAN", "starting_structure": "a calculated one from the Alexandria database", "slab": {"atoms": 288, "thickness_A": 17.6, "surface_cell": {"a": 9.2, "b": 17.08, "gamma": 102.8}}}, "values": {"surface_energy_J_per_m2": 0.8, "ionisation_energy_eV": 4.44, "electron_affinity_eV": 3.34, "ionisation_energy_hse06_eV": 5.71, "electron_affinity_hse06_eV": 2.11, "gap_at_face_eV": 1.1, "tensile_surface_stress_averaged_over_directions_N_per_m": 3.2, "outer_atoms_move_out_from_slab_middle_A": {"O": 0.06}, "moment_within_spheres_of_topmost_atoms_μB": {"Cu": 0.61}, "their_moment_within_spheres_in_the_crystal_μB": {"Cu": 0.63}}, "ground_state": {"method": "r²SCAN", "program": "dft", "energy_above_hull_meV_per_atom": 47, "magnetic_order": "antiferromagnetic"}, "notes_on_the_results": {"notes": ["The remaining notes are on the crystal's structure and ground state.", "The crystal's relaxation began in space group C2/m with 18 atoms in the primitive cell, and didn't keep that symmetry.", "Against the structure on which the magnetic orders were first compared, the lowest one's relaxation strains the crystal by up to 4.7% and shifts atoms by up to 0.16 Å.", "Without a U, the gap in r²SCAN of a compound with moments on an open d shell can be several times too narrow."]}, "run_times": {"this_property": ["The learned potential PET-OMat, first guess at the structure, which DFT may not use (36 atoms): 14 s on 4 vCPUs (AMD EPYC).", "The learned potential PET-OMat, screening and relaxations of candidate slabs, 6 runs: from 14 s (at most 96 atoms) to 10 min (at most 200 atoms, 15 faces) on 16 vCPUs (AMD EPYC), summing to 17 min.", "r²SCAN relaxation in a fixed cell, 6 runs (spin-polarised, cell with vacuum): from 1.9 min (108 atoms, 4 k-points, 5 steps) to 15 min (180 atoms, 9 k-points, 4 steps) on 16 vCPUs, summing to 34 min.", "r²SCAN single point, 12 runs (spin-polarised): from 39 s (36 atoms, 66 k-points) to 27 min (288 atoms, 10 k-points, cell with vacuum) on 16 vCPUs, summing to 69 min.", "r²SCAN single point with band energies, 3 runs (spin-polarised, cell with vacuum): from 14 min (180 atoms, 12 k-points, bands at 14 k-points) to 27 min (288 atoms, 6 k-points, bands at 14 k-points) on 16 vCPUs, summing to 56 min.", "r²SCAN single point with band energies (18 atoms, 48 k-points, bands at 1 k-point, spin-polarised): 14 s on 4 vCPUs (AMD EPYC).", "HSE06 single point with band energies (18 atoms, 48 k-points, bands at 4 k-points, spin-polarised): 79 s on 16 vCPUs (AMD EPYC).", "HSE06 single point, 2 runs (spin-polarised, cell with vacuum): 4.3 min (108 atoms, 4 k-points) and 6.7 min (180 atoms, 2 k-points) on 16 vCPUs (AMD EPYC).", "HSE06 single point (180 atoms, 3 k-points, spin-polarised, cell with vacuum): 7.4 min on 32 vCPUs (AMD EPYC).", "Together these used 54 vCPU-hours.", "These runs were for 3 cuts of its faces together."]}}